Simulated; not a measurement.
{"formula": "Mg2Au2Zn", "space_group": "Immm", "property": "Bader charges", "method": {"name": "r²SCAN, with Bader's analysis of the density", "program": "our DFT code", "known_error": "In our tests on over 100 crystals, our DFT code's and VASP's mean charges of an element differed by 0.01 e in the median, and by about 0.3 e at most, in perchlorates, where our DFT code's match a calculation with all the electrons."}, "notes": ["A Bader charge is not an oxidation state: in a salt it's usually smaller, and in an alloy it also counts how the atoms share the space.", "Our own script averages the atoms' charges, and gives any maximum of the density on a bond between two like atoms of a non-metal or metalloid to those atoms.", "Electrons between the atoms, as in an electride, count as an atom's unless the density has a maximum there.", "The values leave out spin–orbit coupling."], "structure": {"cell": {"a": 4.219, "b": 5.636, "c": 7.775}, "sites": [["Mg", "4i", 0, 0, 0.3076], ["Au", "4g", 0, 0.2608, 0], ["Zn", "2b", 0, 0.5, 0.5]], "relaxed_in": "r²SCAN", "starting_structure": "a calculated one from the Alexandria database"}, "values": {"mean_charges_e": {"Mg": 1.59, "Au": -1.67, "Zn": 0.17}, "mean_basin_volumes_Å3": {"Mg": 6.6, "Au": 31.2, "Zn": 16.8}}, "ground_state": {"method": "r²SCAN", "program": "our DFT code", "energy_above_hull_meV_per_atom": 60, "magnetic_order": "none"}, "run_times": {"this_property": ["Our DFT code, r²SCAN single point with Bader charges (5 atoms, 1,152 k-points): 38 s on 4 vCPUs (Intel Xeon)."]}}